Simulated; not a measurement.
{"material": "amorphous SiO₂/largely crystalline HfO₂ with an oxide layer of 75% Hg and 25% Ta", "family": "dipole layers between amorphous silica and largely crystalline hafnia", "design": {"dopant": "Hg", "codopant": "Ta", "share": 25}, "added_cations_1e14_per_cm2": {"Hg": 5.44, "Ta": 1.81}, "method": "Learned potentials made this structure. NEP89 quenched the two films, and PET-MAD relaxed them, and then, with every mass set to 25 u, melted the middle of the stack at 5000 K, held it at 3200 K for 4.5 ps, cooled it to 1400 K in 9 ps and then to 100 K, and relaxed it. r²SCAN at 500 eV (PAW, Γ point, dipole correction) then relaxed it for up to 12 steps, towards 0.12 eV/Å. Atoms tagged 0 stayed where the potentials put them, and those tagged 2 moved as one body. The undoped stacks' and crystalline oxides' values were calculated beforehand in the DFT code, with the same PAW files. A threshold shift is the vacuum step of a blank, which is the same stack with a layer of HfO₂, less this stack's.", "check_against_measurements": "This method missed its check: for six elements, differences between mean shifts were 0.32 V off, where 0.25 was allowed and predicting no change gives 0.44. That supports a large change's direction, and not its size. The other quantities are unchecked. No measured shift was compared for Hg.", "limits": "There is no silicon channel, gate metal or fixed charge, and the layer was put at the interface by hand. The potentials have no explicit long-range electrostatics. PET-MAD's energies favour large dipoles more than r²SCAN's do, so it probably exaggerates differences between layers. The slab's free faces can set its gap. The melt's height is fixed by an assumed volume for each oxide, which the added thickness mostly repeats.", "note": "This is one small glass. Its step scatters from glass to glass by 0.6 to 1.2 V, depending on the layer, so only the mean of many is a prediction. A state's shares are as the DFT code divides it among the atoms, and another division would give other shares.", "zero_of_the_shifts": "The blank only adds HfO₂ to HfO₂, which should shift nothing, yet its vacuum step lies 0.26 ± 0.05 V from that of the stack with no layer, for an unknown cause. So the zero of these shifts is unsure by about that much, and those from the blank were mostly more negative than the measured ones.", "r2SCAN": {"vacuum_step_hafnia_less_silica_eV": -1.129, "slab_gap_eV": 0.367, "highest_filled_state_shares": {"O": 0.87, "Si": 0.0, "Hf": 0.03, "Hg": 0.09, "Ta": 0.0}, "lowest_empty_state_shares": {"O": 0.52, "Si": 0.01, "Hf": 0.02, "Hg": 0.44, "Ta": 0.01}, "threshold_shift_V": -0.51, "largest_force_left_eV_per_angstrom": 0.458, "dopants": {"Hg": {"effective_coordination_number": 2.57, "oxygen_bond_angstrom": 2.097, "share_of_its_oxygens_on_Si": 0.29, "share_of_its_oxygens_on_Hf": 0.79}, "Ta": {"effective_coordination_number": 5.41, "oxygen_bond_angstrom": 1.96, "share_of_its_oxygens_on_Si": 0.1, "share_of_its_oxygens_on_Hf": 0.7}}, "Si_O_Si_bridges": 45, "oxygens_on_one_Si": 6, "O_O_bonds": 0}, "HSE06_on_that_structure": {"vacuum_step_hafnia_less_silica_eV": -1.187, "slab_gap_eV": 1.153}, "structure_from_the_learned_potentials": {"cell_angstrom": [10.5, 10.5, 29.0], "elements": "O O Si O Si O Si O O O O Si O Si O O Si O O O O O O Si O O O O Si O O O Si Si Si O O Si O O Si O Si O O Si Si O O Si O Si Si O Si Si O O O O O O O O O O O Si O O Si Si O O Hf Hf O O O Hf Hf O O O O Hf Hf O Hf O Hf Hf O O O O O O O Hf Hf O O O O O O O O O Hf Hf O O O Hf Hf O O Hf O Hf O O O O Hf O Hf Hf O Hf Hf O O O O O Hf O Hf O O O O Hg O O O O O Ta O Ta O Hg Hg O Hg O Hg Hg O", "tags": "0000110011101101010100000011000010000101101100111010111101000110010010101112212211121221222121112122111121111221121212222122211122211222121212211111111111111111111", "positions_angstrom": [[2.664, 7.051, 7.343], [5.564, 3.476, 7.814], [6.219, 0.589, 6.844], [2.446, 10.055, 8.754], [4.196, 4.396, 11.538], [7.174, 9.838, 9.861], [6.163, 3.412, 6.314], [1.375, 8.033, 5.31], [7.111, 0.057, 12.348], [6.604, 6.526, 9.802], [10.138, 7.516, 12.364], [8.824, 4.387, 7.132], [4.994, 5.796, 11.69], [5.71, 3.136, 13.755], [7.292, 1.156, 7.956], [0.536, 5.729, 10.591], [5.41, 6.345, 5.82], [4.064, 7.154, 9.674], [6.736, 7.254, 5.511], [9.728, 10.483, 9.229], [0.376, 8.959, 7.562], [8.032, 5.595, 7.812], [9.531, 3.603, 8.372], [0.558, 3.048, 8.394], [3.46, 4.846, 8.393], [6.916, 9.828, 6.11], [6.971, 2.652, 12.798], [6.988, 3.324, 16.709], [0.179, 8.973, 5.963], [4.008, 6.889, 5.126], [3.392, 2.081, 8.414], [5.607, 4.732, 5.496], [1.134, 4.315, 11.068], [7.649, 8.38, 6.302], [3.836, 6.4, 8.27], [9.908, 4.815, 5.991], [5.872, 1.86, 5.847], [7.881, 1.499, 12.114], [5.21, 6.528, 7.419], [0.782, 8.466, 10.137], [0.41, 1.938, 12.722], [7.77, 8.082, 7.912], [5.351, 7.005, 10.687], [9.081, 7.117, 9.897], [9.162, 8.438, 5.664], [3.307, 0.58, 7.792], [7.887, 6.811, 8.887], [9.336, 1.483, 12.826], [0.376, 3.528, 12.251], [0.934, 4.253, 5.886], [2.626, 4.692, 11.508], [4.21, 3.451, 8.678], [8.137, 0.536, 9.303], [4.937, 0.371, 10.866], [0.687, 9.614, 8.991], [6.176, 9.899, 11.161], [0.987, 2.714, 5.264], [4.623, 3.523, 10.239], [1.383, 4.032, 7.415], [1.86, 5.415, 5.252], [4.829, 0.07, 7.54], [1.176, 3.216, 9.849], [8.094, 1.674, 10.489], [2.594, 0.757, 6.337], [7.766, 3.491, 6.332], [10.21, 5.316, 18.172], [0.278, 0.039, 5.457], [2.464, 6.873, 5.723], [5.674, 8.376, 11.47], [0.528, 1.597, 7.646], [10.407, 7.224, 10.822], [1.073, 1.298, 6.116], [4.937, 6.924, 20.219], [10.261, 8.756, 18.227], [8.97, 5.165, 19.698], [2.503, 8.683, 23.453], [1.033, 8.686, 22.06], [1.145, 1.803, 14.132], [9.004, 8.694, 21.852], [2.505, 1.681, 23.452], [8.91, 8.665, 19.703], [10.409, 1.694, 18.257], [7.507, 5.297, 18.168], [1.358, 10.434, 23.874], [5.283, 1.679, 18.352], [2.504, 5.179, 23.45], [10.421, 3.432, 22.337], [2.316, 6.989, 19.911], [7.758, 5.185, 23.437], [3.802, 6.932, 23.823], [5.167, 6.934, 22.347], [3.596, 1.673, 19.611], [3.801, 10.432, 23.828], [4.914, 3.408, 20.257], [2.506, 3.341, 19.608], [2.388, 8.752, 17.843], [9.004, 1.684, 21.855], [7.805, 0.352, 19.194], [1.036, 5.182, 22.054], [5.165, 10.433, 22.35], [0.948, 6.93, 18.08], [7.626, 6.844, 20.036], [4.951, 10.287, 20.145], [3.82, 7.146, 15.252], [3.75, 8.687, 21.867], [2.598, 3.368, 15.983], [10.124, 6.986, 20.158], [3.235, 10.15, 15.079], [10.166, 10.408, 20.22], [6.279, 8.684, 22.054], [5.168, 3.432, 22.347], [6.189, 3.49, 18.548], [5.517, 9.959, 16.518], [6.282, 1.682, 22.06], [5.02, 5.184, 18.377], [10.423, 6.934, 22.336], [3.446, 8.616, 19.767], [9.054, 6.937, 23.805], [6.611, 10.431, 23.872], [7.756, 8.685, 23.439], [9.007, 5.185, 21.852], [3.429, 5.167, 19.675], [1.357, 3.434, 23.874], [9.053, 10.436, 23.815], [3.754, 1.68, 21.866], [2.401, 5.51, 17.964], [1.035, 10.438, 18.345], [8.775, 5.459, 15.332], [7.759, 1.682, 23.443], [10.419, 10.436, 22.34], [3.802, 3.429, 23.823], [6.063, 10.215, 18.413], [9.139, 1.766, 19.774], [6.282, 5.185, 22.053], [6.612, 3.437, 23.868], [1.36, 6.931, 23.868], [10.174, 3.519, 20.301], [9.052, 3.435, 23.808], [3.867, 8.757, 16.295], [3.753, 5.179, 21.867], [2.405, 1.332, 15.634], [1.035, 1.684, 22.058], [6.613, 6.935, 23.867], [7.765, 3.294, 19.706], [6.33, 6.758, 16.626], [6.853, 0.933, 15.396], [2.688, 1.167, 17.753], [4.829, 8.366, 18.261], [2.389, 10.421, 19.931], [0.87, 7.009, 16.116], [1.124, 0.971, 11.623], [7.18, 5.13, 15.989], [6.131, 4.533, 14.476], [6.277, 6.865, 18.612], [5.138, 1.978, 14.716], [9.33, 0.486, 15.779], [1.087, 3.553, 17.663], [4.437, 3.476, 12.812], [3.065, 0.649, 11.422], [0.841, 0.202, 16.293], [0.185, 7.139, 14.273], [3.231, 5.261, 15.59], [7.335, 8.552, 18.377]]}, "structure_after_r2SCAN": {"cell_angstrom": [10.5, 10.5, 29.0], "elements": "O O Si O Si O Si O O O O Si O Si O O Si O O O O O O Si O O O O Si O O O Si Si Si O O Si O O Si O Si O O Si Si O O Si O Si Si O Si Si O O O O O O O O O O O Si O O Si Si O O Hf Hf O O O Hf Hf O O O O Hf Hf O Hf O Hf Hf O O O O O O O Hf Hf O O O O O O O O O Hf Hf O O O Hf Hf O O Hf O Hf O O O O Hf O Hf Hf O Hf Hf O O O O O Hf O Hf O O O O Hg O O O O O Ta O Ta O Hg Hg O Hg O Hg Hg O", "tags": "0000110011101101010100000011000010000101101100111010111101000110010010101112212211121221222121112122111121111221121212222122211122211222121212211111111111111111111", "positions_angstrom": [[2.664, 7.051, 7.343], [5.564, 3.476, 7.814], [6.219, 0.589, 6.844], [2.446, 10.055, 8.754], [4.246, 4.315, 11.549], [7.164, 9.806, 9.834], [6.163, 3.412, 6.314], [1.375, 8.033, 5.31], [7.321, -0.175, 12.35], [6.636, 6.505, 9.81], [10.149, 7.571, 12.334], [8.824, 4.387, 7.132], [5.023, 5.723, 11.695], [5.815, 2.925, 13.711], [7.292, 1.156, 7.956], [0.6, 5.706, 10.712], [5.41, 6.345, 5.82], [4.079, 7.12, 9.694], [6.736, 7.254, 5.511], [9.729, 10.444, 9.21], [0.376, 8.959, 7.562], [8.032, 5.595, 7.812], [9.531, 3.603, 8.372], [0.558, 3.048, 8.394], [3.46, 4.846, 8.393], [6.916, 9.828, 6.11], [7.125, 2.366, 12.898], [7.74, 2.888, 16.255], [0.179, 8.973, 5.963], [4.008, 6.889, 5.126], [3.392, 2.081, 8.414], [5.607, 4.732, 5.496], [1.175, 4.259, 11.098], [7.649, 8.38, 6.302], [3.836, 6.4, 8.27], [9.908, 4.815, 5.991], [5.872, 1.86, 5.847], [8.041, 1.276, 12.127], [5.21, 6.528, 7.419], [0.822, 8.43, 10.108], [0.581, 1.761, 12.585], [7.77, 8.082, 7.912], [5.372, 6.943, 10.691], [9.137, 7.057, 9.864], [9.162, 8.438, 5.664], [3.307, 0.58, 7.792], [7.907, 6.806, 8.879], [9.506, 1.263, 12.887], [0.42, 3.353, 12.214], [0.934, 4.253, 5.886], [2.667, 4.564, 11.614], [4.21, 3.451, 8.678], [8.152, 0.488, 9.277], [5.076, 0.37, 11.08], [0.701, 9.6, 8.987], [6.258, 9.8, 11.196], [0.987, 2.714, 5.264], [4.642, 3.484, 10.229], [1.383, 4.032, 7.415], [1.86, 5.415, 5.252], [4.829, 0.07, 7.54], [1.213, 3.231, 9.832], [8.194, 1.576, 10.531], [2.594, 0.757, 6.337], [7.766, 3.491, 6.332], [10.788, 5.008, 17.732], [0.278, 0.039, 5.457], [2.464, 6.873, 5.723], [5.7, 8.304, 11.491], [0.528, 1.597, 7.646], [10.442, 7.208, 10.805], [1.073, 1.298, 6.116], [5.605, 6.619, 19.762], [10.904, 8.396, 17.814], [9.621, 4.78, 19.291], [3.176, 8.331, 23.037], [1.705, 8.334, 21.643], [1.479, 1.543, 13.886], [9.676, 8.342, 21.436], [3.178, 1.329, 23.036], [9.613, 8.263, 19.325], [10.994, 1.329, 17.79], [8.103, 4.888, 17.686], [2.03, 10.082, 23.457], [5.904, 1.344, 17.879], [3.177, 4.827, 23.034], [11.094, 3.08, 21.921], [2.99, 6.676, 19.501], [8.43, 4.833, 23.021], [4.475, 6.58, 23.406], [5.84, 6.582, 21.931], [4.212, 1.337, 19.198], [4.474, 10.08, 23.412], [5.591, 3.044, 19.821], [3.163, 2.999, 19.187], [3.038, 8.447, 17.407], [9.677, 1.332, 21.439], [8.415, 0.149, 18.723], [1.708, 4.83, 21.638], [5.838, 10.081, 21.933], [1.586, 6.586, 17.698], [8.286, 6.418, 19.588], [5.609, 9.964, 19.734], [4.362, 6.927, 14.871], [4.422, 8.335, 21.45], [2.961, 3.194, 15.5], [10.802, 6.621, 19.73], [3.808, 9.913, 14.718], [10.804, 10.054, 19.771], [6.952, 8.333, 21.637], [5.841, 3.081, 21.93], [6.815, 3.145, 18.2], [6.383, 9.645, 16.018], [6.954, 1.33, 21.644], [5.669, 4.837, 17.957], [11.095, 6.582, 21.919], [4.103, 8.3, 19.348], [9.727, 6.585, 23.389], [7.284, 10.08, 23.455], [8.429, 8.333, 23.022], [9.68, 4.834, 21.436], [4.065, 4.833, 19.264], [2.03, 3.082, 23.457], [9.725, 10.084, 23.399], [4.426, 1.328, 21.45], [3.026, 5.162, 17.575], [1.648, 10.072, 17.912], [9.175, 5.238, 14.737], [8.432, 1.33, 23.026], [11.092, 10.084, 21.924], [4.474, 3.077, 23.406], [6.739, 9.89, 18.054], [9.802, 1.428, 19.381], [6.954, 4.833, 21.636], [7.285, 3.085, 23.452], [2.032, 6.579, 23.452], [10.846, 3.17, 19.854], [9.725, 3.083, 23.392], [4.506, 8.515, 15.861], [4.426, 4.828, 21.45], [3.042, 1.165, 15.242], [1.708, 1.333, 21.641], [7.286, 6.584, 23.45], [8.414, 2.969, 19.305], [6.985, 6.533, 16.231], [7.176, 0.999, 15.501], [3.282, 0.87, 17.285], [5.497, 8.103, 17.799], [3.031, 10.098, 19.484], [1.463, 6.654, 15.741], [1.164, 0.838, 11.384], [7.72, 4.887, 15.617], [6.347, 4.281, 14.423], [6.91, 6.537, 18.22], [5.2, 1.802, 14.704], [9.977, 0.448, 15.359], [1.608, 3.227, 17.233], [4.591, 3.331, 12.76], [3.131, 0.546, 11.302], [1.384, -0.178, 15.837], [0.514, 7.034, 14.059], [3.657, 5.077, 15.168], [7.982, 8.242, 18.089]]}, "run_times": ["melt and quench of 2 cells with the learned potential PET-MAD, 64 runs (163 atoms): 2,090 to 4,747 s each on 4 vCPUs (AMD EPYC, Intel Xeon).", "r²SCAN relaxation, 121 runs (163 atoms): 178 to 1,068 s each on 16 vCPUs (AMD EPYC, Intel Xeon).", "HSE06 single point, 3 runs (163 atoms): 569 to 988 s each on 16 vCPUs (AMD EPYC, Intel Xeon)."]}